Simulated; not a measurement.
{"formula": "C3H8N2S2", "space_group": "P2_1/c", "property": "band gap", "method": {"name": "HSE06, without phonons or spin–orbit coupling, but for the values that name the coupling", "program": "dft", "known_error": ""}, "notes": ["Coordinates of k are in the reciprocal axes of the conventional cell."], "structure": {"cell": {"a": 6.983, "b": 10.121, "c": 8.439, "beta": 91.81}, "sites": [["C", "4e", 0.1187, 0.1198, 0.3676], ["C", "4e", 0.1531, 0.6341, 0.3314], ["C", "4e", 0.3259, 0.1057, 0.3228], ["H", "4e", 0.0113, 0.215, 0.7451], ["H", "4e", 0.0579, 0.0229, 0.391], ["H", "4e", 0.1134, 0.1786, 0.4761], ["H", "4e", 0.2742, 0.0218, 0.0949], ["H", "4e", 0.3067, 0.5887, 0.7445], ["H", "4e", 0.3854, 0.1974, 0.2776], ["H", "4e", 0.4119, 0.076, 0.427], ["H", "4e", 0.4931, 0.5077, 0.6734], ["N", "4e", 0, 0.6845, 0.2532], ["N", "4e", 0.3488, 0.0021, 0.2005], ["S", "4e", 0.1944, 0.0335, 0.8289], ["S", "4e", 0.3006, 0.7405, 0.4343]], "relaxed_in": "r²SCAN+rVV10", "starting_structure": "a measured one from the Crystallography Open Database"}, "values": {"band_gap_eV": 3.84, "gap_type": "indirect", "valence_top_at": "zone-boundary point k = (0, 0.5, 0)", "conduction_bottom_at": "zone-boundary point k = (0.5, 0, 0)", "least_direct_gap_eV": 3.92, "least_direct_gap_at": "zone-boundary point k = (0.5, 0, 0)", "band_gap_with_spin_orbit_eV": 3.84}, "ground_state": {"method": "r²SCAN+rVV10", "program": "dft", "energy_above_hull_meV_per_atom": 107, "band_gap_eV": 3.0, "magnetic_order": "none"}, "notes_on_the_results": {"notes": ["Spin–orbit coupling doesn't change the gap in r²SCAN on this structure, and so is taken not to change HSE06's."]}, "run_times": {"this_property": ["HSE06 single point with band energies (60 atoms, 20 k-points, bands at 6 k-points): 26 s on 32 vCPUs (AMD EPYC).", "r²SCAN single point, 2 runs (60 atoms): 6 s (16 k-points) and 17 s (72 k-points) on 16 vCPUs (AMD EPYC).", "r²SCAN single point with band energies, 2 runs (60 atoms, 16 k-points): 16 s (bands at 43 k-points) and 23 s (bands at 70 k-points) on 16 vCPUs (AMD EPYC).", "r²SCAN+SOC single point with band energies (60 atoms, 16 k-points, with a search for the band edges over many further k-points): 28 s on 16 vCPUs (AMD EPYC).", "Together these used 38 vCPU-minutes.", "Of these, the runs added for a study of the band edges with spin–orbit coupling (methods run: r²SCAN, r²SCAN+SOC) used 24 vCPU-minutes.", "A calculation may also rest on runs that weren't added for it."]}}